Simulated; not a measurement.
{"material": "amorphous Ca₀.₇La₀.₃O₁.₁₅ on GaN", "family": "amorphous insulators on GaN and silicon carbide", "design": {"channel": "GaN", "host": "Ca", "guest": "La", "share": 0.3, "nitrogen": 0}, "what": "band alignment of amorphous Ca₀.₇La₀.₃O₁.₁₅ on GaN(0001)", "method": "The line-up is the mean of 10 stacks in r²SCAN, and the insulator's edges are the median of 6 vibrating cells in dielectric-dependent PBE0. All were quenched with the learned potential PET-MAD. The channel's edges are HSE06's, with spin–orbit coupling. The code is our DFT code, but for the channel's lattice and spin–orbit shift and the permittivity, which are VASP's. The interfaces are abrupt, with no interlayer. A stack has a gap if r²SCAN gives it over 0.3 eV at its one k-point. The others are averaged in, and the barriers are unsound if they are the majority. The optical permittivity is from r²SCAN in VASP.", "check_against_measurements": {"summary": "Barriers for holes were compared with 18 photoemission values from three groups, mostly of simple oxides on GaN. A change of insulator within one group's values was 0.63 eV off, against 1.03 eV for predicting no change, but among the metal oxides alone it was hardly better than predicting no change. Barriers for electrons failed the same check (1.6 eV off, no better than no change), and oxynitrides, the interface's own dipole and the other properties are unchecked.", "properties": {"barrier for holes": {"bar": "missed, with an error in a change of 0.63 eV, where 0.5 was allowed and predicting no change gives 1.03", "least_change_taken_as_resolved": "0.65 eV"}}, "failed": {"barrier for electrons": "an error in a change of 1.63 eV, against a bar of 0.50 and 1.60 for predicting no change"}}, "known_limit": "Against 12 measured cases on GaN and SiC, ten of this method's conduction edges were within about 0.8 eV, as often high as low. MgO's was about 3 eV too low, and that of an oxide of Al and Ti 1.5 eV too high. So a change in the barrier for electrons between insulators was no better than predicting none.", "caveats": ["By our own rule, a cell is partly crystallised if its cations' strongest Bragg peak is over half a perfect crystal's. Glassy ones have 0.15 to 0.4 of it, and some lie between.", "The hybrid's gaps of these glasses can miss those of real films by about 2 eV either way. Silica's is 9.9 eV against a measured 8.9 (Afanas'ev and Stesmans, 2000), and MgO's barriers on GaN are 2.3 eV for holes and 0.1 for electrons, against a measured 1.2 and 2.8 (Supardan and colleagues, 2019)."], "percent_of_stacks_with_a_gap": 100.0, "channel_gap_ev": 3.154, "values": {"electron_barrier_ev": 1.072, "hole_barrier_ev": 0.518, "insulator_gap_ev": 4.744, "density_g_cm3": 3.785, "optical_permittivity": 3.423}, "standard_errors_of_sampling": {"electron_barrier_ev": 0.232, "hole_barrier_ev": 0.192, "insulator_gap_ev": 0.111, "density_g_cm3": 0.043, "optical_permittivity": 0.037}, "partly_crystallised_but_counted_with_the_rest": {"stacks": "2 of 10", "cells_of_the_glass": "0 of 6"}, "definitions": "The barrier for holes is the channel's valence edge less the insulator's, and that for electrons is the insulator's conduction edge less the channel's. By our own rule, the glass's valence edge passes over one filled level for every 20 anions, which in oxides usually puts it 0.2 to 0.7 eV under the highest, and with nitrogen can put it further. Its conduction edge passes over up to as many empty levels that are spread over fewer than ten atoms.", "run_times": ["r²SCAN and HSE06 on the channel's crystal in our DFT code (4 atoms): 11 s on 16 vCPUs (Intel Xeon).", "melt, quench and vibrations of the glass with PET-MAD, 6 runs (101 atoms): 1,682 to 1,901 s each on 4 vCPUs (AMD EPYC).", "r²SCAN relaxation of the glass in our DFT code, 6 runs (101 atoms): 127 to 411 s each on 16 vCPUs (AMD EPYC, Intel Xeon).", "levels of the glass in our DFT code, once with HSE06 and twice with dielectric-dependent PBE0, 6 runs (101 atoms): 355 to 409 s each on 16 vCPUs (AMD EPYC).", "melt and quench of the insulator on the channel with PET-MAD, 10 runs (291 atoms): 1,106 to 3,880 s each on 16 vCPUs (AMD EPYC).", "r²SCAN relaxation of the stack in our DFT code, 10 runs (381 atoms): 609 to 1,574 s each on 16 vCPUs (AMD EPYC, Intel Xeon)."]}